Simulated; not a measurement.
{"formula": "Tl2Rh2USe6", "space_group": "C2/m", "property": "plasma frequency and Fermi velocity", "method": {"name": "r²SCAN+rVV10", "program": "The DFT code and BoltzTraP2 26.3.1", "known_error": "In our tests on 28 metals, its plasma frequencies missed the measured ones by 13% in the median and were mostly too high, most of all in the magnets Fe and FeSn, at 1.7 and 2.6 times the measured."}, "notes": ["BoltzTraP2 interpolated the bands from 608 irreducible k-points. The sums over the Fermi surface are at 300 K, without spin–orbit coupling. The plasma frequency is Drude's, unscreened. All electrons are taken to have one mean free path λ, which isn't calculated. Correlations that make electrons heavier are left out.", "In reality an actinide's 5f bands are much changed by spin–orbit coupling and by correlation, which are left out, so these figures are only a rough guide wherever those bands reach the Fermi level.", "These are the figures of the magnetic order that is given, and can change much with that order.", "The remaining notes are on the crystal's structure and ground state.", "A partly filled 5f shell has several states in r²SCAN, and a calculation can end in one that is up to 0.1 eV per atom above the lowest, with another gap and another ranking of the magnetic orders.", "The ground state's moments on uranium are the spins alone, without the orbital moments that spin–orbit coupling brings. The real moments on uranium, and their order, may be quite different, or they may vanish.", "r²SCAN puts the filled 5f levels of uranium too high and the empty ones too low, which can close a gap, and then makes its magnetic order unreliable.", "r²SCAN+rVV10 can give a metal moments that are too large, or that the real one lacks, and can choose the wrong order."], "caution": "Some of these results are doubtful; see the notes after them.", "values": {"plasma_frequency_eV": 1.2, "rms_fermi_velocity_1e5_m_per_s": 2.29, "resistivity_times_mean_free_path_1e-16_ohm_m2": 86.8, "lowest_plasma_frequency_eV": 0.86, "highest_plasma_frequency_eV": 1.66, "resistivity_times_mean_free_path_along_best_axis_1e-16_ohm_m2": 50.9, "resistivity_times_mean_free_path_along_worst_axis_1e-16_ohm_m2": 140, "spin_polarisation_of_current_percent": 63}, "structure": {"cell": {"a": 6.355, "b": 11.102, "c": 8.121, "beta": 103.01}, "sites": [["Tl", "4g", 0, 0.1511, 0], ["Rh", "4h", 0, 0.3336, 0.5], ["U", "2c", 0, 0, 0.5], ["Se", "4i", 0.3175, 0, 0.3088], ["Se", "8j", 0.2378, 0.1835, 0.6909]], "relaxed_in": "r²SCAN+rVV10", "starting_structure": "a calculated one from the Alexandria database"}, "ground_state": {"method": "r²SCAN+rVV10", "program": "dft", "energy_above_hull_meV_per_atom": 36, "magnetic_order": "ferromagnetic"}, "notes_on_the_results": {"notes": ["Those differ slightly, which adds to the error of any difference between the runs, and can by itself fail a check.", "The plasma frequency is 1.66 eV at 2° from [10−1], 0.92 along b and 0.86 at 16° from [101], with a root mean square of 1.20.", "The resistivity times λ is 50.9 × 10⁻¹⁶ Ω m² at 5° from [10−1], 129 along b and 140 at 20° from [101], with a harmonic mean of 86.8.", "The mean plasma frequency is 1.09 eV for the majority spin and 0.51 eV for the minority spin, which add in squares. In these sums the two spins have 0.21 and 0.05 states per eV and atom, with root-mean-square velocities of 2.32 and 2.18 × 10⁵ m/s. With one relaxation time, the current's spin polarisation is 63%, in favour of the majority spin.", "In this method it has few carriers, whose number rests on a slight overlap of the bands, so these figures are only rough.", "The remaining notes are on the crystal's structure and ground state.", "Spin–orbit coupling takes the ground state's density of states at the Fermi level from 0.27 to 0.50 per eV per atom."]}, "run_times": {"this_property": ["r²SCAN+rVV10 single point with band energies, 6 runs (11 atoms, 360 k-points, spin-polarised): from 36 s (bands at 223 k-points) to 1.8 min (bands at 608 k-points) on 16 vCPUs, summing to 5.2 min.", "r²SCAN+rVV10 single point with band energies, 5 runs (11 atoms, 360 k-points, spin-polarised): from 10 min to 13 min (both of those: bands at 320 k-points) on 16 vCPUs (Intel Xeon), summing to 58 min.", "BoltzTraP2, band interpolation and Boltzmann transport, 3 runs (11 atoms, 7 bands): from 3 s (90 irreducible k-points) to 4 s (223 irreducible k-points) on 4 vCPUs (Intel Xeon), summing to 10 s.", "Together these used 17 vCPU-hours."]}}